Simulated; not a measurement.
{"property": "adsorption energy beyond DFT", "adsorbate": "HfCl4", "adsorbate_name": "hafnium tetrachloride", "adsorbate_formula": "Cl4Hf", "surface": "TiN(111), with a full layer of O in the places of the next N, and H on one O in three", "series": ["Adsorption of compounds of Hf on TiN(111), with a full layer of O in the places of the next N, and H on one O in three, changing the ligands", "Adsorption of the compounds MCl4 on TiN(111), with a full layer of O in the places of the next N, and H on one O in three, changing the central atom M", "Adsorption of HfCl4 on the metals, nitrides and oxides that meet in selective deposition, changing the surface", "Adsorption of HfCl4 on TiN(111), changing how the surface is ended"], "definition": "The energy of the slab with one adsorbate, less those of the relaxed clean slab and the free adsorbate, so that a negative one means binding. It has no zero-point, thermal or spin–orbit term.", "slab": "The slab was cut from the bulk crystal, with 7 atomic layers, of which 4 are Ti. The lowest 3 are held at the bulk's places. A held layer of O covers its back. Its cell has 48 Ti, 36 N, 24 O and 4 H, and one adsorbate on one side, which is 1.08 per nm².", "structures": "A value beyond DFT is from single points in our DFT code on r²SCAN+rVV10's lattice and structures, and not at its own minimum. The structure with the adsorbate is the lowest found in which it stays whole, from poses that learned potentials proposed. Its Hf is bonded to 1 O of the surface. It accepts 3 hydrogen bonds.", "methods": {"RPA": "Exact exchange and the RPA's correlation on PBEsol's orbitals, with PAW, cutoffs of 570 eV for the orbitals and 200 eV for the response, and our DFT code's own corrections for that cutoff and for the mesh. It takes the whole slab, without spin, in a cell 26 Å high, with a shifted 2×2 mesh, and the free adsorbate in a box. The slab has Fermi–Dirac smearing of 0.1 eV.", "the functionals": "Plane-wave PAW DFT in our DFT code, with a dipole correction and Gaussian smearing of 0.2 eV, extrapolated to none. r²SCAN+rVV10 relaxed the slabs at a cutoff of 570 eV with a shifted 2×2 mesh, and their energies are single points with a shifted 3×3 mesh. rev-vdW-DF2 and vdW-DF2 each relaxed the lowest structure and its references again, with no search of its own (so a looser form may be lower in it) and with the slab scaled to its own lattice, at 510 eV (570 for vdW-DF2). VASP 6.6.1 repeated the main single points at 600 eV, from two starts of the spins and with a free moment. Its slabs had real-space projectors, and each of their starts began with a rough run in RPBE. The free adsorbate is in a box, at Γ with 0.01 eV of smearing. Our DFT code's cutoffs are the middle of a smooth edge, and its single points have its search for lower electronic states. The slab's runs have no spin."}, "known_errors": {"beyond DFT": "This sort of face and adsorbate is unchecked against measurements. In tests of convergence alone, a finer mesh or a higher response cutoff moved the RPA by 0.01 eV (1%) on average.", "the functionals": "This sort of face wasn't checked against measurements. On others r²SCAN+rVV10 mostly bound small adsorbates too strongly, with mean errors of 23% for atoms, radicals and CO on bare metals, 31% for other molecules there and 41% on bare conducting compounds. Against the RPA on its own structures, on Cu, Ru, Mo and TiN, r²SCAN+rVV10 bound molecules more strongly by 0.42 eV on average (44%, in 38 cases), and atoms and radicals by 0.45 eV (12%, in 17). rev-vdW-DF2 did so by 21% and 13%. In 70 random cases, two searches that were at least as thorough as this one differed by over 0.05 eV in five (by up to 1.2 eV, or about 50%), and in a sixth only one of them found a minimum with the molecule whole. So a lower structure is missed in a few per cent or more. In 25 cases, 1.3 to 2 times the area moved the energy by 0.02 eV on average (1%), and 0.19 at most. On ten metallic faces two more held layers moved CO's and O's energies by 0.06 eV on average (2%), and by 0.13 at most."}, "notes": ["The full, ordered layer is an idealised ending."], "adsorption_energy_eV": {"RPA": -1.15, "r²SCAN+rVV10": -1.36, "rev-vdW-DF2": -1.14, "vdW-DF2": -0.91}, "agreement": "All the methods agree on the sign.", "structure": {"about": "In Å, from the slab's nearest atom, with z along the outward normal.", "cell_ang": [[10.347, 0.0, 0.0], [-5.174, 8.961, 0.0], [0.0, 0.0, 31.0]], "adsorbate": ["Hf -0.01 0.06 2.02", "Cl -0.02 2.31 2.74", "Cl -2.39 0.06 2.48", "Cl 2.37 0.08 2.48", "Cl 0.00 -2.24 2.77"], "nearest_atoms_of_the_slab": ["O 0.00 0.00 0.00", "H 0.00 -2.95 0.84", "H 2.62 1.32 0.83", "H -2.63 1.31 0.83", "O 2.60 1.48 -0.14", "O -2.60 1.48 -0.15", "O 0.00 -3.02 -0.15", "O 0.00 2.97 -0.27", "O -2.58 -1.52 -0.26", "O 2.59 -1.51 -0.26", "Ti 0.83 1.50 -1.28", "Ti -1.72 -0.07 -1.28", "Ti 0.90 -1.48 -1.27"]}, "run_times": ["the RPA on PBEsol's orbitals, in our DFT code, 2 runs (112 to 117 atoms): 184 to 191 s each on one H200.", "the RPA on PBEsol's orbitals, for the free adsorbate, in our DFT code (5 atoms): 23 s on one H100."]}